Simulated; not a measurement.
{"formula": "CsYbSe2", "space_group": "P6_3/mmc", "property": "a calculation that gave no result", "of": {"calculation": "harmonic phonons", "settings": {"functional": "r2SCAN", "listed": true}}, "method": {"name": "harmonic phonons, for the crystal as relaxed in r²SCAN+rVV10", "program": "dft"}, "notes": ["The remaining notes are on the crystal's structure and ground state.", "r²SCAN binds trivalent Yb too weakly, by about 0.6 eV for each Yb atom beyond its usual error, and divalent YbCl₂ by 0.4, in our tests against measurement. It also puts Yb's filled 4f levels too high, which narrows the gap of a compound of divalent Yb or closes it.", "r²SCAN+rVV10 can give a metal moments that are too large, or that the real one lacks, and can choose the wrong order."], "caution": "Some of these results are doubtful; see the notes after them.", "structure": {"cell": {"a": 4.2, "c": 16.443}, "sites": [["Cs", "2c", "1/3", "2/3", 0.25], ["Yb", "2a", 0, 0, 0], ["Se", "4f", "1/3", "2/3", 0.5915]], "relaxed_in": "r²SCAN+rVV10", "starting_structure": "a measured one from the Crystallography Open Database"}, "ground_state": {"method": "r²SCAN+rVV10", "program": "dft", "energy_above_hull_meV_per_atom": 1, "magnetic_order": "antiferromagnetic"}, "notes_on_the_results": {"notes": ["The spectrum isn't settled, since shifts of the atoms by about 0.003 Å changed the energy or the moments by more than harmonic forces allow.", "The remaining notes are on the crystal's structure and ground state.", "With an open 4f shell on Yb, the crystal may really have a gap: in our tests r²SCAN left none in NaYbS₂, to which HSE06 gave 2.2 eV."]}, "run_times": {"this_calculation": ["r²SCAN+rVV10 single point, 10 runs (16 atoms, 192 k-points, spin-polarised): 4.1 to 29 min each on 16 vCPUs, summing to 2.7 h.", "r²SCAN+rVV10 single point (16 atoms, 192 k-points, spin-polarised): 13 min on 32 vCPUs (AMD EPYC).", "Together these used 51 vCPU-hours."]}}